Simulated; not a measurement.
{"formula": "BaIrPdGa2", "space_group": "P4/nmm", "property": "orbital make-up of the electronic states", "method": {"name": "r²SCAN, with Löwdin's projections of the states", "program": "our DFT code", "known_error": "In our tests on 61 crystals, our DFT code and VASP agreed within 0.05 eV on a centre and 1 point on a share nine times in ten, but another choice of orbitals often changes a share by 10 to 60% of itself, and typically moves a centre by 0.1 eV, or by 0.3 for an early metal's d and 0.7 for a metal's p."}, "notes": ["Our DFT code projects the states on free atoms' orbitals, made orthogonal by Löwdin's method, and our own script averages over energy, so counts and shares are approximate.", "A shell's centre is the mean energy of the middle 80% of its filled states, over all its element's atoms, and its marks are the means around their 10% and 90% points. Its count includes its share of the bonds, so a formally empty shell has one too.", "Energies are from the Fermi level, and states are counted down to −12 eV, or −17 for Ba 5p, Ga 4s and Ga 4p. A shell may have gaps between its marks, so its centre is a mean and needn't be a level. Weight in a distant band can pull a mark far out, and the centre too.", "Densities of states are of both spins, and are converged to about 5%, except beside narrow peaks and in dips. Those at the Fermi level are averaged over about 0.1 eV, so beside a steep edge they take in its tail.", "The rest of the states lies in shells that aren't named, such as most elements' outer s, or in no orbital, as between the atoms. Most metals' empty p shells aren't projected on, so their neighbours' counts and shares take in part of that weight.", "The empty d shell of Ba is projected on for the shares, and not for the counts.", "The d shell of Ba is wide enough to take in part of the neighbours' states, so its weight at the Fermi level can be too high.", "These states are calculated without spin–orbit coupling, which would split Ba 5p and Ir 5d."], "structure": {"origin_choice": 2, "cell": {"a": 4.511, "c": 10.118}, "sites": [["Ba", "2c", 0.25, 0.25, 0.246], ["Ir", "2c", 0.25, 0.25, 0.6212], ["Pd", "2a", 0.75, 0.25, 0], ["Ga", "2b", 0.75, 0.25, 0.5], ["Ga", "2c", 0.25, 0.25, 0.8757]], "relaxed_in": "r²SCAN", "starting_structure": "a calculated one from the Open Quantum Materials Database"}, "values": {"filled_shells": {"Ba 5p": {"electrons_per_atom": 5.9, "centre_eV": -13.22, "lower_mark_eV": -13.4, "upper_mark_eV": -11.6}, "Ir 5d": {"electrons_per_atom": 8.3, "centre_eV": -2.32, "lower_mark_eV": -4.1, "upper_mark_eV": -1.2}, "Pd 4d": {"electrons_per_atom": 9.4, "centre_eV": -3.25, "lower_mark_eV": -4.5, "upper_mark_eV": -2.2}, "Ga 4s": {"electrons_per_atom": 1.3, "centre_eV": -6.54, "lower_mark_eV": -8.2, "upper_mark_eV": -2.0}, "Ga 4p": {"electrons_per_atom": 2.1, "centre_eV": -3.1, "lower_mark_eV": -7.5, "upper_mark_eV": -0.5}}, "states_at_the_fermi_level_per_eV_per_atom": 0.53, "mean_states_per_eV_per_atom_in_ranges_from_the_fermi_level": {"−1.5 to 0 eV": 0.44, "−0.3 to 0 eV": 0.49, "0 to 0.3 eV": 0.57, "0 to 1.5 eV": 0.55}, "shares_at_the_fermi_level_percent": {"Ga 4p": 39, "Ir 5d": 21, "Ba 5d": 16, "Pd 4d": 9, "Ga 4s": 6, "the rest": 9}, "states_at_the_fermi_level_per_eV_per_atom_of_its_element": {"Ba 5d": 0.43, "Ir 5d": 0.56, "Pd 4d": 0.24, "Ga 4s": 0.077, "Ga 4p": 0.52}}, "ground_state": {"method": "r²SCAN", "program": "our DFT code", "energy_above_hull_meV_per_atom": 75, "magnetic_order": "none"}, "notes_on_the_results": {"notes": ["Within 1.5 eV of the Fermi level the density of states, per eV and atom and averaged over about 0.1 eV, is highest (0.64) at −1.20 eV. Within 1.5 eV of the Fermi level it is lowest (0.24) at −0.75 eV."]}, "run_times": {"this_property": ["Our DFT code, r²SCAN single point with density of states, 2 runs (10 atoms, 256 k-points, 1,575-point k-mesh for the density of states): 18 to 28 s each on 16 vCPUs (Intel Xeon).", "Of these, the runs added for the analysis of the shells (methods run: r²SCAN) used 4.8 vCPU-minutes.", "Of these, the runs added for the analysis of the Fermi level (methods run: r²SCAN) used 7.5 vCPU-minutes.", "A calculation may also rest on runs that weren't added for it."]}}